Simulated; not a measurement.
{"formula": "CsYPuI6", "space_group": "P312", "property": "magnetic ground state among collinear orders", "method": {"name": "r²SCAN+U (U = 1 eV on Pu)", "program": "dft", "known_error": "Our tests don't give its error for the magnetic order of a compound of Np or Pu, and it can choose the wrong order, or give one to a crystal that really has none."}, "notes": ["The moments are spins alone, and a site's is that within a sphere whose radius is about 0.4 of its atom's shortest bond.", "The values with spin–orbit coupling rest on a further run, with no atom moved and the spins started along c. All the others leave it out. A small change in an actinide's spin doesn't show that the coupling matters little.", "The moments on plutonium are the spins alone, without the orbital moment, which opposes the spin and is usually as large or larger. The real moments on plutonium, and their order, may be quite different, or they may vanish. With five 5f electrons plutonium's real moment is about 1 μB at most, and with six it is zero, so a larger spin here doesn't mean a larger real moment.", "The ground state's two gaps alone don't show whether spin–orbit coupling has inverted the bands.", "With spin–orbit coupling a gap in r²SCAN+U is usually too narrow, unless the bands are inverted, so it needn't be nearer the real one than the gap without."], "caution": "Some of these results are doubtful; see the notes after them.", "structure": {"cell": {"a": 8.048, "c": 8.672}, "sites": [["Cs", "1a", 0, 0, 0], ["Y", "1d", "1/3", "2/3", 0.5], ["Pu", "1f", "2/3", "1/3", 0.5], ["I", "6l", 0.0176, 0.3723, 0.2922]], "relaxed_in": "r²SCAN+U (U = 1 eV on Pu)", "starting_structure": "a calculated one from the Alexandria database"}, "values": {"magnetic_order": "ferromagnetic", "kind_of_order_is_decided_in_this_method": false, "net_moment_μB_per_formula_unit": 6.0, "magnetisation_T": 0.14, "site_moments_μB": {"Y": 0.05, "Pu": 5.62}, "with_spin_orbit": {"sizes_of_spin_moments_μB": {"Pu": 5.44}, "net_spin_moment_μB_per_formula_unit": 5.86}, "without_it_on_the_same_k_points": {"sizes_of_spin_moments_μB": {"Pu": 5.62}, "net_spin_moment_μB_per_formula_unit": 6.0}, "list_of_orders": [{"order": "parallel spins", "energy_meV_per_magnetic_atom": 0}, {"order": "spins opposed in none of the Pu–Pu pairs at 8.05 Å and all at 8.67 Å", "energy_meV_per_magnetic_atom": 0.0}, {"order": "spins opposed in 2/3 of the Pu–Pu pairs at 8.05 Å and all at 8.67 Å", "energy_meV_per_magnetic_atom": 0.8}, {"order": "spins opposed in 2/3 of the Pu–Pu pairs at 8.05 Å and none at 8.67 Å", "energy_meV_per_magnetic_atom": 0.8}]}, "ground_state": {"method": "r²SCAN+U", "program": "dft", "energy_above_hull_meV_per_atom": 16}, "notes_on_the_results": {"notes": ["By their coarse meshes of k-points, the list's energies can be several meV off.", "The magnetic order is undecided, since the lowest states are too close to rank with confidence. One of them has opposed spins and no net moment, and the values are for another. The spins lie 8.0 Å or more apart and hardly couple, so they would be paramagnetic at all but the lowest temperatures.", "This is the lowest state found from four collinear starts. The list's distances and energies, per Pu, are from rougher runs with fewer k-points, on the structure relaxed from parallel spins. With the full k-points, and relaxed only where that promised a gain, the best other state lies within 0.1 meV per Pu of it.", "The electrons with a U may settle in several states, and this is the lowest that a search found in this cell."]}}